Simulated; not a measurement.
{"formula": "ThFe2Ge2", "space_group": "I4/mmm", "property": "relaxed structure and formation energy", "method": {"name": "r²SCAN", "program": "our DFT code", "known_error": "On magnetic metals in our tests, it missed measured formation enthalpies by 0.08 eV per atom and volumes by 2% on average. Its competing phases and elements may have used one too. Put on one zero, their energies agreed within 0.13 meV per atom in nine of ten, but about one magnetic run in fifty ended in another state."}, "notes": ["The values with spin–orbit coupling rest on a further run, with no atom moved and the spins started along c. All the others leave it out. In our tests on ThN and ThTe, the coupling raised the formation energy by 0.01 eV per atom in our DFT code, but by 0.06 and 0.03 in VASP.", "The hull is built from a list of measured and predicted phases of these elements, in the same method. Most of those were relaxed by a learned potential and then loosely by DFT, which in a few left the potential's cell as it was.", "In our tests the cohesive energies of 22 transition metals missed by 0.4 eV per atom on average, and a compound carries its elements' errors in proportion.", "In our tests the cohesive energies of Th to Cm missed by up to 1 eV per atom.", "The states at the Fermi level are averaged over about 0.1 eV.", "The formation energy is relative to fcc Th, ferromagnetic bcc Fe and diamond Ge.", "Our list of phases has no other structure of this formula, so none was compared.", "r²SCAN puts the magnetic metals Cr, Fe and Co too low in energy beside many of their compounds, so one that has been made can seem unstable, most of all where that element is among its competing phases. In our tests, the formation energies of CoSb, Co₂P, Zr₂Co, HfCo₂, FeGe, FeSi and Cr₃Si lay about 0.1 to 0.2 eV per atom above measured ones, but those of Pt's alloys with Cr or Fe (CrPt₃, FePt, FePt₃ and Fe₃Pt) lay about as far below.", "Thorium has no stable isotope, so this crystal is radioactive.", "r²SCAN can give a metal moments that are too large, or that the real one lacks, and can choose the wrong order."], "caution": "Some of these results are doubtful; see the notes after them.", "structure": {"cell": {"a": 4.115, "c": 10.416}, "sites": [["Th", "2a", 0, 0, 0], ["Fe", "4d", 0, 0.5, 0.25], ["Ge", "4e", 0, 0, 0.3741]], "relaxed_in": "r²SCAN", "before_relaxation": {"source": "a calculated one from the Materials Project", "space_group": "I4/mmm", "cell": {"a": 4.046, "c": 10.811}, "sites": [["Th", "2a", 0, 0, 0], ["Fe", "4d", 0, 0.5, 0.25], ["Ge", "4e", 0, 0, 0.3805]]}}, "values": {"formation_energy_eV_per_atom": -0.425, "energy_above_hull_meV_per_atom": 0, "cohesive_energy_eV_per_atom": 5.03, "band_gap_eV": 0.0, "states_at_fermi_level_per_eV_per_atom": 0.36, "unenhanced_sommerfeld_coefficient_mJ_per_K2_per_mol_of_atoms": 0.84, "density_g_per_cm3": 9.21, "volume_Å3_per_atom": 17.64, "magnetic_order": "antiferromagnetic", "kind_of_order_is_decided_in_this_method": true, "net_moment_μB_per_formula_unit": 0.0, "formation_energy_with_spin_orbit_eV_per_atom": -0.428, "band_gap_with_spin_orbit_eV": 0.0, "dimensions_of_bonding": 3, "is_polar": false, "nearest_neighbours_Å": {"Fe–Ge": 2.43, "Th–Ge": 3.19}, "neighbours": {"Th": "8 Ge at 3.19 Å and 8 Fe at 3.32 Å", "Fe": "4 Ge at 2.43 Å, 4 Fe at 2.91 Å and 4 Th at 3.32 Å", "Ge": "4 Fe at 2.43 Å, 1 Ge at 2.62 Å and 4 Th at 3.19 Å"}, "lowest_mixture_of_other_formulas": [{"formula": "Th2FeGe4", "space_group": "Amm2", "share_of_atoms": 0.577, "formation_energy_eV_per_atom": -0.584, "structure_is_by_analogy": true}, {"formula": "Fe9Ge", "space_group": "C2/m", "share_of_atoms": 0.353, "formation_energy_eV_per_atom": -0.05, "structure_is_by_analogy": true}, {"formula": "ThGe", "space_group": "Fm-3m", "share_of_atoms": 0.071, "formation_energy_eV_per_atom": -0.909, "structure_is_from": "the Materials Project"}], "energy_above_that_mixture_meV_per_atom": -7}, "notes_on_the_results": {"notes": ["DFT reaches this structure both by itself and after a learned potential has taken the relaxation's first steps. No distortion of lower symmetry was looked for, except any that an order of spins or orbitals brings, so the crystal may be unstable against one.", "In its magnetic order, a distortion strains the crystal by up to 1.7%, which is averaged out in the structure that is given."]}, "run_times": {"relaxation_and_ground_state": ["Our DFT code, r²SCAN single point, 13 runs: from 5 s (5 atoms, 128 k-points, spin-polarised) to 32 s (10 atoms, 256 k-points, spin-polarised, light settings) on 4 vCPUs, summing to 3.6 min.", "Our DFT code, r²SCAN single point, 7 runs (spin-polarised): from 12 s (10 atoms, 288 k-points, light settings) to 24 s (20 atoms, 288 k-points) on 16 vCPUs (AMD EPYC), summing to 1.9 min.", "Our DFT code, r²SCAN relaxation, 4 runs (5 atoms): from 9 s (512 k-points, 2 steps) to 27 s (512 k-points, spin-polarised, 7 steps) on 4 vCPUs, summing to 66 s.", "Our DFT code, r²SCAN relaxation, 5 runs (spin-polarised): from 7 s (5 atoms, 512 k-points, 2 steps) to 32 s (20 atoms, 128 k-points, 5 steps) on 16 vCPUs (AMD EPYC), summing to 88 s.", "Our DFT code, r²SCAN single point with band energies (10 atoms, 576 k-points, bands at 207 k-points, spin-polarised): 27 s on 16 vCPUs (AMD EPYC).", "Our DFT code, r²SCAN single point with density of states (10 atoms, 5×5×5 k-mesh, 10×10×10 k-mesh for the density of states, spin-polarised): 14 s on 16 vCPUs (AMD EPYC).", "Our DFT code, r²SCAN+SOC single point with density of states (10 atoms, 5×5×5 k-mesh, 10×10×10 k-mesh for the density of states): 2.4 min on 16 vCPUs (AMD EPYC).", "Together these used 2.0 vCPU-hours."]}}